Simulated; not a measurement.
{"formula": "C10H10N6", "space_group": "P-1", "property": "effective masses", "method": {"name": "r²SCAN+rVV10 without spin–orbit coupling or phonons, as the bare bands' conductivity masses, averaged over each edge's carriers at 300 K", "program": "The DFT code and BoltzTraP2 26.3.1"}, "notes": ["A carrier's mass is the harmonic mean over directions.", "The distance to the next band is the least at one k-point, among the states within 0.1 eV of the edge.", "Values are capped at 50 mₑ. A heavier mass is only rough, and the interpolation's noise can make it far too light.", "Coordinates of k are in the reciprocal axes of the conventional cell.", "The remaining notes are on the crystal's structure and ground state.", "In a crystal of molecules, the gap in r²SCAN+rVV10 was typically 35 to 45% narrower than by G₀W₀ in our tests."], "values": {"electron_mass_mₑ": 7.8, "electron_masses_by_direction_mₑ": {"at 19° from [1−11]": 5.9, "at 13° from the normal to the bc plane": 9.2, "at 14° from [011]": 9.6}, "electron_density_of_states_mass_mₑ": 8.0, "effective_density_of_conduction_states_at_300_K_per_cm3": 5.7e+20, "conduction_bottom_at": "near k = (0.27, 0.03, 0.26)", "distance_to_the_next_conduction_band_eV": 0.0, "hole_mass_mₑ": 4.5, "hole_masses_by_direction_mₑ": {"at 3° from a": 1.8, "at 2° from [01−1]": 8.8, "at 21° from [111]": "over 50"}, "hole_density_of_states_mass_mₑ": 8.6, "effective_density_of_valence_states_at_300_K_per_cm3": 6.4e+20, "valence_top_at": "near k = (−0.57, 0.17, 0.37)", "distance_to_the_next_valence_band_eV": 0.01}, "structure": {"cell": {"a": 7.573, "b": 7.685, "c": 9.377, "alpha": 97.59, "beta": 101.68, "gamma": 109.63}, "sites": [["C", "2i", 0.0631, 0.3313, 0.3126], ["C", "2i", 0.0877, 0.3016, 0.0451], ["C", "2i", 0.1763, 0.9304, 0.3426], ["C", "2i", 0.2128, 0.4148, 0.9775], ["C", "2i", 0.2372, 0.1978, 0.4979], ["C", "2i", 0.2713, 0.0325, 0.4899], ["C", "2i", 0.282, 0.8916, 0.8175], ["C", "2i", 0.3355, 0.5728, 0.0916], ["C", "2i", 0.4166, 0.7076, 0.721], ["C", "2i", 0.4599, 0.8805, 0.8183], ["H", "2i", -0.0283, 0.1653, 1.0012], ["H", "2i", 0.1202, 0.4534, 0.4057], ["H", "2i", 0.1714, 0.7941, 0.2907], ["H", "2i", 0.2131, 0.3878, 0.8618], ["H", "2i", 0.2402, 1.0002, 0.869], ["H", "2i", 0.2783, 0.3194, 0.587], ["H", "2i", 0.3569, 0.9933, 0.5769], ["H", "2i", 0.4538, 0.6953, 0.085], ["H", "2i", 0.399, 0.0149, 0.1234], ["H", "2i", 0.5153, 0.6454, 0.6896], ["N", "2i", 0.0908, 0.0253, 0.2631], ["N", "2i", 0.1295, 0.188, 0.3602], ["N", "2i", 0.1463, 0.7317, 0.7239], ["N", "2i", 0.1376, 0.3936, 0.1898], ["N", "2i", 0.226, 0.6164, 0.6639], ["N", "2i", 0.2911, 0.5599, 0.2209]], "relaxed_in": "r²SCAN+rVV10", "starting_structure": "a measured one from the Crystallography Open Database"}, "ground_state": {"method": "r²SCAN+rVV10", "program": "dft", "energy_above_hull_meV_per_atom": 292, "magnetic_order": "none"}, "notes_on_the_results": {"notes": ["Holes, whose edge lies at a point near k = (−0.57, 0.17, 0.37): 1.84 mₑ at 3° from a, 8.77 at 2° from [01−1] and 140 at 21° from [111], with a harmonic mean of 4.51. Their density-of-states mass, with all bands and valleys, is 8.63 mₑ. At the edge's own wavevector, the next band lies 0.15 eV lower. Among the states within 0.1 eV of the edge, that vertical distance falls to about 0.01 eV.", "The remaining notes are on the crystal's structure and ground state.", "Its volume ends 7% smaller than in the measured structure from which it began. The calculation leaves out thermal and zero-point expansion."], "on_the_method": {"known_error": "We have no test on crystals of molecules or on bands as narrow as its electrons' and holes', whose masses depend strongly on the functional, and whose real carriers often hop as small polarons."}}, "run_times": {"this_property": ["r²SCAN+rVV10 single point with band energies, 6 runs (52 atoms, 3×3×3 k-mesh): from 7 s (bands at 2 k-points) to 77 s (bands at 320 k-points) on 16 vCPUs, summing to 3.0 min.", "BoltzTraP2, band interpolation and Boltzmann transport (52 atoms, 9 bands, 572 irreducible k-points): 5 s on 4 vCPUs (Intel Xeon).", "Together these used 49 vCPU-minutes."]}}